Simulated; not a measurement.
{"formula": "ScNiRh", "space_group": "Imma", "property": "Bader charges", "method": {"name": "r²SCAN, with Bader's analysis of the density", "program": "our DFT code", "known_error": "In our tests on over 100 crystals, our DFT code's and VASP's mean charges of an element differed by 0.01 e in the median, and by about 0.3 e at most, in perchlorates, where our DFT code's match a calculation with all the electrons."}, "notes": ["A Bader charge is not an oxidation state: in a salt it's usually smaller, and in an alloy it also counts how the atoms share the space.", "Our own script averages the atoms' charges, and gives any maximum of the density on a bond between two like atoms of a non-metal or metalloid to those atoms.", "Electrons between the atoms, as in an electride, count as an atom's unless the density has a maximum there."], "values": {"mean_charges_e": {"Sc": 1.56, "Ni": -0.46, "Rh": -1.11}, "mean_basin_volumes_Å3": {"Sc": 10.8, "Ni": 14.0, "Rh": 19.5}}, "structure": {"cell": {"a": 4.804, "b": 5.233, "c": 7.05}, "sites": [["Sc", "4e", 0, 0.25, 0.6195], ["Ni", "4c", 0.25, 0.25, 0.25], ["Rh", "4a", 0, 0, 0]], "relaxed_in": "r²SCAN", "starting_structure": "a calculated one, made by putting other elements into a structure from the Materials Project or the Crystallography Open Database and relaxing it with the learned potential PET-OMat"}, "ground_state": {"method": "r²SCAN", "program": "our DFT code", "energy_above_hull_meV_per_atom": 72, "magnetic_order": "none"}, "run_times": {"this_property": ["Our DFT code, r²SCAN single point with Bader charges (6 atoms, 10×10×10 k-mesh): 25 s on 4 vCPUs (AMD EPYC)."]}}